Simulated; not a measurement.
{"formula": "LiBeBr3", "space_group": "P2_1/m", "property": "effective masses", "method": {"name": "r²SCAN+rVV10 without spin–orbit coupling or phonons, as the bare bands' conductivity masses, averaged over each edge's carriers at 300 K", "program": "The DFT code and BoltzTraP2 26.3.1", "known_error": "In our tests against HSE06 with spin–orbit coupling, r²SCAN's mean masses were 8% off for the electrons of 12 semiconductors and 13% off for the holes of nine, which were mostly too light."}, "notes": ["The layers lie in the ab plane.", "A carrier's mass is the harmonic mean over directions.", "The distance to the next band is the least at one k-point, among the states within 0.1 eV of the edge.", "Coordinates of k are in the reciprocal axes of the conventional cell.", "The remaining notes are on the crystal's structure and ground state.", "The gap of a halide in r²SCAN+rVV10 is typically 25 to 35% too narrow, by our tests."], "caution": "The crystal's structure or ground state is in some doubt; see the notes after the results.", "values": {"electron_mass_mₑ": 0.51, "electron_masses_by_direction_mₑ": {"along b": 0.24, "at 20° from [101]": 0.88, "at 7° from [10−1]": 1.6}, "electron_mass_within_layers_mₑ": 0.4, "electron_density_of_states_mass_mₑ": 0.66, "effective_density_of_conduction_states_at_300_K_per_cm3": 1.3e+19, "conduction_bottom_at": "Γ", "distance_to_the_next_conduction_band_eV": 0.01, "hole_mass_mₑ": 1.5, "hole_masses_by_direction_mₑ": {"along b": 0.53, "at 2° from the normal to the bc plane": 23, "at 2° from c": 35}, "hole_mass_within_layers_mₑ": 1.0, "hole_density_of_states_mass_mₑ": 4.6, "effective_density_of_valence_states_at_300_K_per_cm3": 2.5e+20, "valence_top_at": "zone-boundary point k = (0.5, 0, −0.5)", "distance_to_the_next_valence_band_eV": 0.03}, "structure": {"cell": {"a": 7.2, "b": 3.667, "c": 9.161, "beta": 99.63}, "sites": [["Li", "2e", 0.1812, 0.25, 0.1471], ["Be", "2e", 0.2972, 0.25, 0.7003], ["Br", "2e", 0.0837, 0.25, 0.8465], ["Br", "2e", 0.5727, 0.25, 0.8326], ["Br", "2e", 0.7452, 0.25, 0.443]], "relaxed_in": "r²SCAN+rVV10", "starting_structure": "a calculated one from the Alexandria database"}, "ground_state": {"method": "r²SCAN+rVV10", "program": "dft", "energy_above_hull_meV_per_atom": 45, "magnetic_order": "none"}, "notes_on_the_results": {"notes": ["The remaining notes are on the crystal's structure and ground state.", "The crystal's relaxation moved far from the starting structure."]}, "run_times": {"this_property": ["r²SCAN+rVV10 single point with band energies, 5 runs (10 atoms, 40 k-points): from 3 s (bands at 252 k-points) to 12 s (bands at 320 k-points) on 16 vCPUs, summing to 28 s.", "BoltzTraP2, band interpolation and Boltzmann transport (10 atoms, 7 bands, 582 irreducible k-points): 9 s on 4 vCPUs (Intel Xeon).", "Together these used 8.1 vCPU-minutes."]}}